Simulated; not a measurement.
{"formula": "LaAuSe2", "space_group": "Pbcm", "property": "spin–orbit splittings at the band edges", "method": {"name": "r²SCAN with spin–orbit coupling", "program": "dft", "known_error": "In our tests on 11 semiconductors with no atom heavier than tellurium, r²SCAN's split-off energies were typically 5% under the measured ones (in Carrier and Wei, arXiv:cond-mat/0403409), while its gaps are usually too narrow, and its spin splittings have had only one test against measurement (Sakano et al., arXiv:1205.3005)."}, "notes": ["The bands, and so the gap, were made self-consistent with spin–orbit coupling, with no atom moved.", "The crystal has an inversion, which with time reversal keeps every level twofold, so no band's spins are split.", "Coordinates of k are in the reciprocal axes of the conventional cell.", "The remaining notes are on the crystal's structure and ground state.", "The gap in r²SCAN+rVV10 is typically 20 to 30% too narrow, by our tests."], "values": {"r²SCAN_gap_without_the_coupling_eV": 1.37, "r²SCAN_gap_with_the_coupling_eV": 1.32, "valence_top_at": "zone-boundary point k = (0.5, 0, 0)", "conduction_bottom_at": "near k = (0, 0, 0.46)", "valence_spin_splitting_meV": 0, "valence_spin_splitting_coefficient_α_eV_Å": 0, "conduction_spin_splitting_meV": 0, "conduction_spin_splitting_coefficient_α_eV_Å": 0}, "structure": {"cell": {"a": 6.462, "b": 7.595, "c": 8.062}, "sites": [["La", "4d", 0.1686, 0.0393, 0.25], ["Au", "4c", 0.4946, 0.25, 0], ["Se", "4c", 0.9161, 0.25, 0], ["Se", "4d", 0.3746, 0.4167, 0.25]], "relaxed_in": "r²SCAN+rVV10", "starting_structure": "a calculated one from the Alexandria database"}, "ground_state": {"method": "r²SCAN+rVV10", "program": "dft", "energy_above_hull_meV_per_atom": 52, "magnetic_order": "none"}, "notes_on_the_results": {"notes": ["Without the coupling, neither edge is a threefold level that lies clear of the other bands, so no split-off energy is given."]}, "run_times": {"this_property": ["r²SCAN single point, 2 runs (16 atoms): 12 s (24 k-points) and 30 s (96 k-points) on 4 vCPUs (AMD EPYC).", "r²SCAN single point with band energies, 2 runs (16 atoms, 24 k-points): 15 s (bands at 67 k-points) and 15 s (bands at 49 k-points) on 16 vCPUs (AMD EPYC).", "r²SCAN single point with band energies, 3 runs (16 atoms, 24 k-points): from 16 s (bands at 6 k-points) to 27 s (bands at 16 k-points) on 4 vCPUs (AMD EPYC), summing to 65 s.", "r²SCAN+SOC single point with band energies (16 atoms, 24 k-points, with a search for the band edges over many further k-points): 25 s on 16 vCPUs (AMD EPYC).", "Together these used 22 vCPU-minutes."]}}